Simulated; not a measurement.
{"formula": "Na2Ni(SeO4)2·2H2O", "space_group": "P-1", "property": "electric field gradients and quadrupole couplings", "method": {"name": "r²SCAN+U (U = 2.4 eV on Ni)", "program": "our DFT code", "known_error": "In our tests on 74 crystals, none a known magnet or with a U, 83 quadrupole couplings lay typically 10% from the measured ones, but small ones can be far off, and in four salts with nearly degenerate d orbitals Fe's Mössbauer splittings were mostly 1.6 to 3 times too large."}, "notes": ["The gradients are for atoms at rest. Vzz is the tensor's principal value of largest size. A coupling is the size of eQVzz/h, for the isotope's tabulated quadrupole moment Q (Stone, IAEA, INDC(NDS)-0833, 2021). A site's number counts its element's sites in the structure's order.", "The gradient at Ni is less sure than the known error says. In our repeats of gradients over 0.3 × 10²¹ V/m² that passed our other checks, our DFT code's and VASP's sizes differed by over a quarter at 17 of 48 sites of Ni and 12 of 44 of Ir, against 4% of all others.", "The gradients are those of the magnetic state, whose order, uneven filling of the orbitals or slight distortion can give a site a gradient or an asymmetry that the structure's symmetry forbids. Where it makes a site's atoms differ, the largest is given. An NQR line leaves out the hyperfine field of that order, which would split it.", "Our tests had no ²H. Where water or a CH₃, NH₃ or NH₄ group turns, a measured coupling is an average, and can be far smaller.", "The remaining notes are on the crystal's structure and ground state.", "In our tests on oxides of divalent Mn or Ni, the gap in r²SCAN with a U was mostly too narrow, by up to 1.8 eV.", "r²SCAN+U can choose the wrong magnetic order, or give one to a crystal that really has none."], "values": {"sites": {"Na": {"Vzz_1e21_V_per_m2": -0.91, "asymmetry": 0.66, "Vzz_axis": "towards a neighbouring O", "isotope": "23Na", "quadrupole_coupling_size_MHz": 2.28, "highest_NQR_line_MHz": 1.22}, "Ni": {"Vzz_1e21_V_per_m2": -4.46, "asymmetry": 0.25, "isotope": "61Ni", "quadrupole_coupling_size_MHz": 17.5, "highest_NQR_line_MHz": 8.82}, "H1": {"Vzz_1e21_V_per_m2": 3.17, "asymmetry": 0.14, "isotope": "2H", "quadrupole_coupling_size_MHz": 0.219, "highest_NQR_line_MHz": 0.172}, "H2": {"Vzz_1e21_V_per_m2": 3.32, "asymmetry": 0.13, "isotope": "2H", "quadrupole_coupling_size_MHz": 0.23, "highest_NQR_line_MHz": 0.18}, "Se": {"Vzz_1e21_V_per_m2": -3.09, "asymmetry": 0.22}, "O1": {"Vzz_1e21_V_per_m2": -12.8, "asymmetry": 0.7, "isotope": "17O", "quadrupole_coupling_size_MHz": 7.91, "highest_NQR_line_MHz": 2.2}, "O2": {"Vzz_1e21_V_per_m2": 17.2, "asymmetry": 0.17, "isotope": "17O", "quadrupole_coupling_size_MHz": 10.6, "highest_NQR_line_MHz": 3.17}, "O3": {"Vzz_1e21_V_per_m2": 17.0, "asymmetry": 0.07, "isotope": "17O", "quadrupole_coupling_size_MHz": 10.5, "highest_NQR_line_MHz": 3.16}, "O4": {"Vzz_1e21_V_per_m2": 18.1, "asymmetry": 0.06, "isotope": "17O", "quadrupole_coupling_size_MHz": 11.2, "highest_NQR_line_MHz": 3.36}, "O5": {"Vzz_1e21_V_per_m2": 17.3, "asymmetry": 0.19, "isotope": "17O", "quadrupole_coupling_size_MHz": 10.7, "highest_NQR_line_MHz": 3.18}}}, "structure": {"cell": {"a": 5.49, "b": 5.918, "c": 7.148, "alpha": 108.65, "beta": 98.62, "gamma": 107.43}, "sites": [["Na", "2i", 0.3408, 0.7164, 0.2499], ["Ni", "1a", 0, 0, 0], ["H", "2i", 0.0835, 0.1523, 0.7053], ["H", "2i", 0.1385, 0.1245, 0.3886], ["Se", "2i", 0.3313, 0.669, 0.761], ["O", "2i", 0.0704, 0.9602, 0.2699], ["O", "2i", 0.0819, 0.6661, 0.8685], ["O", "2i", 0.2849, 0.367, 0.6285], ["O", "2i", 0.3504, 0.834, 0.617], ["O", "2i", 0.3956, 0.226, 0.0494]], "relaxed_in": "r²SCAN+U (U = 2.4 eV on Ni)", "starting_structure": "a measured one from the Crystallography Open Database"}, "ground_state": {"method": "r²SCAN+U", "program": "our DFT code", "energy_above_hull_meV_per_atom": 0, "magnetic_order": "antiferromagnetic"}, "run_times": {"this_property": ["Our DFT code, r²SCAN+U single point with electric field gradients (38 atoms, 120 k-points, spin-polarised): 98 s on 16 vCPUs (AMD EPYC)."]}}